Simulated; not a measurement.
{"series": "on α-cristobalite SiO₂(101) with 4.9 single silanols per nm²: GaL₃ binds at O–H and loses L as HL", "what_changes": "the ligand L", "about": "These values are gathered from the members' own records, and the series may have further members that aren't given here. A pair of members is compared in the methods that have both. The methods disagree on it if two put it in opposite orders, each by more than any stated margin, and it's otherwise too close to tell if one is within that margin. Signs are counted likewise. A percentage is null where the mean size is within the margin. Agreement between methods doesn't show that they're right.", "quantities": [{"quantity": "the largest rise on the whole way from the reactants to the products, any desorption included, in eV", "methods_and_checks": ["Plane-wave PAW DFT on slabs in VASP 6.6.1, with no zero-point terms. A learned potential proposed the structures, r²SCAN+rVV10 converged them, and any other method is a single point on those. This sort of step missed our check against measurements. Against 4 measured apparent activation energies, of silanes with silica's OH and of water with Al–CH₃, with zero-point terms added, r²SCAN+rVV10 was off by 0.27 eV on average (31% of their mean size), and too low in 2. On the same structures the error was 0.26 eV (30%) in HSE06-D3(BJ), 0.28 eV (33%) in rev-vdW-DF2, 0.48 eV (56%) in RPBE. Of 5 differences over 0.3 eV between those cases, r²SCAN+rVV10 had the right sign in 3, and was off by 0.45 eV (55%) on average. One reference was measured in supercritical CO₂, and one is our slope through two measured rates. No barrier of a metal precursor, or on a nitride, was checked. As a rough test of energies, one molecule's ligand exchanges in r²SCAN+rVV10 released this share of a whole cycle's measured heat, which includes the film's condensation: 72% for Al₂O₃. These checks, and any counts of repeated searches, are from calculations in our DFT code, another code. On our DFT code's structures for 81 cases, VASP's barriers and energies differed from that code's by a mean 0.016 eV in r²SCAN+rVV10 (1.4% of their mean size), by 0.009 eV or less in HSE06-D3(BJ) and RPBE (under 1%), and by 0.031 eV in rev-vdW-DF2 (3%). In the 38 quickest of 64 cases that were repeated whole, r²SCAN+rVV10's values differed by a median 0.013 eV (1%). But three of those searches ended with another path or site, and had values up to fourfold, or 1.5 eV, apart. RPBE has no dispersion term, so can put a state that dispersion binds, as it does a large adsorbed molecule, far too high. The methods' agreement is therefore also counted without it. A value “on a cluster” is a hybrid's on the slab, corrected to the named method on a cluster that is cut from it, and so isn't independent of that hybrid's."], "members": [{"member": "Cl (monomer)", "r²SCAN+rVV10": 0.77, "CCSD(T) on a cluster": 0.92, "HSE06-D3(BJ)": 0.86, "rev-vdW-DF2": 0.78, "RPBE": 1.05, "ωB97M-V on a cluster": 0.9}, {"member": "NMe₂ (monomer)", "note": "No saddle was found. Its own record lists a doubt.", "r²SCAN+rVV10": 0.0}]}, {"quantity": "the adsorption energy, in eV", "methods_and_checks": ["Plane-wave PAW DFT on slabs in VASP 6.6.1, with no zero-point terms. A learned potential proposed the structures, r²SCAN+rVV10 converged them, and any other method is a single point on those. This sort of step missed our check against measurements. Against 4 measured apparent activation energies, of silanes with silica's OH and of water with Al–CH₃, with zero-point terms added, r²SCAN+rVV10 was off by 0.27 eV on average (31% of their mean size), and too low in 2. On the same structures the error was 0.26 eV (30%) in HSE06-D3(BJ), 0.28 eV (33%) in rev-vdW-DF2, 0.48 eV (56%) in RPBE. Of 5 differences over 0.3 eV between those cases, r²SCAN+rVV10 had the right sign in 3, and was off by 0.45 eV (55%) on average. One reference was measured in supercritical CO₂, and one is our slope through two measured rates. No barrier of a metal precursor, or on a nitride, was checked. As a rough test of energies, one molecule's ligand exchanges in r²SCAN+rVV10 released this share of a whole cycle's measured heat, which includes the film's condensation: 72% for Al₂O₃. These checks, and any counts of repeated searches, are from calculations in our DFT code, another code. On our DFT code's structures for 81 cases, VASP's barriers and energies differed from that code's by a mean 0.016 eV in r²SCAN+rVV10 (1.4% of their mean size), by 0.009 eV or less in HSE06-D3(BJ) and RPBE (under 1%), and by 0.031 eV in rev-vdW-DF2 (3%). In the 38 quickest of 64 cases that were repeated whole, r²SCAN+rVV10's values differed by a median 0.013 eV (1%). But three of those searches ended with another path or site, and had values up to fourfold, or 1.5 eV, apart. RPBE has no dispersion term, so can put a state that dispersion binds, as it does a large adsorbed molecule, far too high. The methods' agreement is therefore also counted without it. A value “on a cluster” is a hybrid's on the slab, corrected to the named method on a cluster that is cut from it, and so isn't independent of that hybrid's."], "members": [{"member": "Cl (monomer)", "r²SCAN+rVV10": -1.31, "CCSD(T) on a cluster": -1.33, "HSE06-D3(BJ)": -1.32, "rev-vdW-DF2": -1.13, "RPBE": -0.44, "ωB97M-V on a cluster": -1.34}, {"member": "NMe₂ (monomer)", "note": "Its own record lists a doubt.", "r²SCAN+rVV10": -1.45, "HSE06-D3(BJ)": -1.4, "rev-vdW-DF2": -1.3, "RPBE": -0.04, "ωB97M-V on a cluster": -1.38}], "agreement": {"margin": 0.03, "all methods but CCSD(T) on a cluster and RPBE and ωB97M-V on a cluster": {"on_each_member's_sign": {"agree": 2, "disagree": 0}, "on_each_pair's_order": {"agree": 1, "disagree": 0}}, "all methods": {"on_each_member's_sign": {"agree": 2, "disagree": 0}, "on_each_pair's_order": {"agree": 0, "disagree": 1}}, "HSE06-D3(BJ) against r²SCAN+rVV10": {"on_each_member's_sign": {"agree": 2, "disagree": 0}, "on_each_pair's_order": {"agree": 1, "disagree": 0}, "mean_difference": 0.02, "mean_absolute_difference_as_percent_of_the_mean_size": 2.2, "mean_absolute_difference_in_changes_between_members_as_percent_of_their_mean_size": 42.9}, "rev-vdW-DF2 against r²SCAN+rVV10": {"on_each_member's_sign": {"agree": 2, "disagree": 0}, "on_each_pair's_order": {"agree": 1, "disagree": 0}, "mean_difference": 0.165, "mean_absolute_difference_as_percent_of_the_mean_size": 12.0, "mean_absolute_difference_in_changes_between_members_as_percent_of_their_mean_size": 21.4}, "RPBE against r²SCAN+rVV10": {"on_each_member's_sign": {"agree": 2, "disagree": 0}, "on_each_pair's_order": {"agree": 0, "disagree": 1}, "mean_difference": 1.14, "mean_absolute_difference_as_percent_of_the_mean_size": 82.6, "mean_absolute_difference_in_changes_between_members_as_percent_of_their_mean_size": 385.7}, "ωB97M-V on a cluster against r²SCAN+rVV10": {"on_each_member's_sign": {"agree": 2, "disagree": 0}, "on_each_pair's_order": {"agree": 1, "disagree": 0}, "mean_difference": 0.02, "mean_absolute_difference_as_percent_of_the_mean_size": 3.6, "mean_absolute_difference_in_changes_between_members_as_percent_of_their_mean_size": 71.4}}}, {"quantity": "the reaction energy, in eV", "methods_and_checks": ["Plane-wave PAW DFT on slabs in VASP 6.6.1, with no zero-point terms. A learned potential proposed the structures, r²SCAN+rVV10 converged them, and any other method is a single point on those. This sort of step missed our check against measurements. Against 4 measured apparent activation energies, of silanes with silica's OH and of water with Al–CH₃, with zero-point terms added, r²SCAN+rVV10 was off by 0.27 eV on average (31% of their mean size), and too low in 2. On the same structures the error was 0.26 eV (30%) in HSE06-D3(BJ), 0.28 eV (33%) in rev-vdW-DF2, 0.48 eV (56%) in RPBE. Of 5 differences over 0.3 eV between those cases, r²SCAN+rVV10 had the right sign in 3, and was off by 0.45 eV (55%) on average. One reference was measured in supercritical CO₂, and one is our slope through two measured rates. No barrier of a metal precursor, or on a nitride, was checked. As a rough test of energies, one molecule's ligand exchanges in r²SCAN+rVV10 released this share of a whole cycle's measured heat, which includes the film's condensation: 72% for Al₂O₃. These checks, and any counts of repeated searches, are from calculations in our DFT code, another code. On our DFT code's structures for 81 cases, VASP's barriers and energies differed from that code's by a mean 0.016 eV in r²SCAN+rVV10 (1.4% of their mean size), by 0.009 eV or less in HSE06-D3(BJ) and RPBE (under 1%), and by 0.031 eV in rev-vdW-DF2 (3%). In the 38 quickest of 64 cases that were repeated whole, r²SCAN+rVV10's values differed by a median 0.013 eV (1%). But three of those searches ended with another path or site, and had values up to fourfold, or 1.5 eV, apart. RPBE has no dispersion term, so can put a state that dispersion binds, as it does a large adsorbed molecule, far too high. The methods' agreement is therefore also counted without it. A value “on a cluster” is a hybrid's on the slab, corrected to the named method on a cluster that is cut from it, and so isn't independent of that hybrid's."], "members": [{"member": "Cl (monomer)", "r²SCAN+rVV10": -0.54, "CCSD(T) on a cluster": -0.67, "HSE06-D3(BJ)": -0.53, "rev-vdW-DF2": -0.38, "RPBE": 0.2, "ωB97M-V on a cluster": -0.61}, {"member": "NMe₂ (monomer)", "note": "Its own record lists a doubt.", "r²SCAN+rVV10": -1.65, "HSE06-D3(BJ)": -1.58, "rev-vdW-DF2": -1.46, "RPBE": -0.65}], "agreement": {"margin": 0.03, "all methods but CCSD(T) on a cluster and RPBE and ωB97M-V on a cluster": {"on_each_member's_sign": {"agree": 2, "disagree": 0}, "on_each_pair's_order": {"agree": 1, "disagree": 0}}, "all methods": {"on_each_member's_sign": {"agree": 1, "disagree": 1}, "on_each_pair's_order": {"agree": 1, "disagree": 0}}, "HSE06-D3(BJ) against r²SCAN+rVV10": {"on_each_member's_sign": {"agree": 2, "disagree": 0}, "on_each_pair's_order": {"agree": 1, "disagree": 0}, "mean_difference": 0.04, "mean_absolute_difference_as_percent_of_the_mean_size": 3.7, "mean_absolute_difference_in_changes_between_members_as_percent_of_their_mean_size": 5.4}, "rev-vdW-DF2 against r²SCAN+rVV10": {"on_each_member's_sign": {"agree": 2, "disagree": 0}, "on_each_pair's_order": {"agree": 1, "disagree": 0}, "mean_difference": 0.175, "mean_absolute_difference_as_percent_of_the_mean_size": 16.0, "mean_absolute_difference_in_changes_between_members_as_percent_of_their_mean_size": 2.7}, "RPBE against r²SCAN+rVV10": {"on_each_member's_sign": {"agree": 1, "disagree": 1}, "on_each_pair's_order": {"agree": 1, "disagree": 0}, "mean_difference": 0.87, "mean_absolute_difference_as_percent_of_the_mean_size": 79.5, "mean_absolute_difference_in_changes_between_members_as_percent_of_their_mean_size": 23.4}}}]}